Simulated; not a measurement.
{"fragment": "Si(CH3)2", "formula": "SiC2H6", "face": "η₂-CuAl(001)", "about": "Part of a network of reactions for the thermal atomic layer deposition of CuAl on itself. The slab was cut from the crystal at rev-vdW-DF2's lattice (a = 12.064, b = 4.085, c = 6.914 Å), and is 11.3 Å thick, with its lowest 70% of atoms held and Al and Cu outermost. That cell is monoclinic, with β = 124.9°. In rev-vdW-DF2 it had the lowest surface energy of 43 endings of 6 low-index faces that aren't polar, each in its smallest cell, at chemical potentials midway between those of the film's equilibria with its two neighbouring solids. In rev-vdW-DF2's tests of this slab with Cl, CO and an adatom, a finer k-mesh than the energies' moved an energy of adsorption by up to 0.02 eV (1.6%), a wider cell (where the site was the same) by 0.01 eV (1.1%), and more held layers by 0.05 eV (3.6%), where the percentages are of those energies' mean size. The film is taken to be this form of the crystal, though it may grow in another, or be amorphous.", "method": "Plane-wave PAW DFT. rev-vdW-DF2 made the structures and vibrations, from starts that learned potentials proposed, and r²SCAN+rVV10, optB88-vdW and RPBE are single points on those structures. optB88-vdW is close kin to rev-vdW-DF2, so their agreement shows little, and RPBE has no dispersion, so it binds large fragments too weakly. A star marks what is adsorbed. Each fragment is alone in its cell on a clean face, where a film that grows is crowded and rough. Energies are electronic, with no zero-point energy unless they say so. The slab is Al60Cu55, with its lowest 80 atoms held, in a cell of 1.23 nm² by 27.5 Å, with a dipole correction. Its k-mesh is 2×2 shifted for structures and 3×3 shifted for energies, which are extrapolated from a Gaussian smearing of 0.2 eV. Each energy had a search for lower electronic states. rev-vdW-DF2's also tested for a magnet, and the other methods have spin only where it found one. Free molecules and solids were relaxed in rev-vdW-DF2 too, in cells and meshes of their own, and each method has one cutoff for them and the slab. Atoms count as bonded within 1.22 times the sum of their covalent radii plus 0.1 Å, and hollows of different stacking aren't told apart. Wavenumbers are with the slab held still, so by the reduced mass the stretch of a bond to one of its atoms is too low, by up to about half where that atom is much the lighter.", "search": "The learned potential PET-MAD relaxed 112 starts, which were made by docking it at random sites. It then tried 64 changes to the lowest. Another learned potential relaxed 144 more starts. DFT relaxed 5 of the proposed structures.", "known_errors": ["Against 9 binding energies of H, O and small molecules on Ru, Rh and Ir, derived from measurements, the mean absolute error was 0.33 eV (29% of the mean size) in rev-vdW-DF2, 0.49 (43%) in r²SCAN+rVV10, 0.33 (29%) in optB88-vdW and 0.29 (25%) in RPBE. In rev-vdW-DF2, all of them were too strong. RPBE's error is mostly that of NH₃ and two alkanes, which it binds too weakly or not at all. In rev-vdW-DF2, 7 differences between them of over 0.2 eV (0.61 on average) were 25% off, and 100% had the right sign. So rev-vdW-DF2 missed our pass mark (0.2 eV and 25%, with differences under 50% off and 85% right in sign). Trends between faces are barely tested. No measured case had a halogen, a precursor or a large ligand, or was on Mo or a compound.", "A random 75 early fragments were searched again, about three times as hard and from another seed. In rev-vdW-DF2 that found a state over 0.1 eV lower (3% of a mean formation energy) in 6 of them, by at most 0.8 eV. The larger ones among them had had about 50 to 65 starts on PET-MAD, where later ones have 112."], "formation_energy_eV": {"reaction": "2 CH4(g) + SiH4(g) → Si(CH3)2* + 3 H2(g)", "rev-vdW-DF2": 0.07, "r²SCAN+rVV10": 0.29, "optB88-vdW": -0.02, "RPBE": 0.75, "range": "0.77 eV, 273% of their mean size (0.31 eV without RPBE)", "signs": "too near zero to tell"}, "in_rev-vdW-DF2": {"bonded": "Si to 2 Al", "bonds_to_the_slab_Å": {"Si5–Al(s)": [2.5, 2.51]}, "own_bonds_Å": {"C1–H2": 1.1, "C1–H3": 1.1, "C1–H4": 1.1, "C1–Si5": 1.9, "Si5–C6": 1.9, "C6–H7": 1.1, "C6–H8": 1.1, "C6–H9": 1.1}, "bader_charge_e": -0.88, "bader_charges_e": {"C1": -0.68, "H2": 0.01, "H3": -0.02, "H4": 0.01, "Si5": 0.5, "C6": -0.68, "H7": -0.01, "H8": 0.01, "H9": 0.01}, "work_function_eV": {"clean": 4.09, "with_it": 4.16}, "largest_move_of_a_slab_atom_Å": 0.53, "wavenumbers_cm-1": "61 93 98 149 153 163 166 245 259 620 654 703 714 739 820 1212 1222 1389 1393 1401 1404 2919 2924 2988 2996 2997 2997", "poses_and_their_eV_above_it_on_the_structures_mesh": [["Si to 2 Al", 0.0], ["Si to 1 Al and 1 Cu", 0.23], ["Si to 2 Al and 1 Cu", 0.25], ["Si to 3 Al and 2 Cu", 0.32], ["Si to 2 Al", 0.57]], "structure_Å": "C1 0.00 0.00 3.18; H2 -0.85 -0.33 3.80; H3 -0.32 0.87 2.59; H4 0.80 0.33 3.86; Si5 0.61 -1.44 2.09; C6 1.13 -2.80 3.31; H7 1.45 -3.72 2.80; H8 1.96 -2.45 3.94; H9 0.29 -3.06 3.97; Al(s) 2.19 -0.75 0.27; Al(s) -0.97 -2.19 0.30"}, "run_times": ["a search for a fragment's poses with the learned potential PET-MAD (124 atoms): 662 s on 16 vCPUs (AMD EPYC).", "relaxations with a learned potential, and not DFT (124 atoms): 12 s on one shared H100.", "rev-vdW-DF2 relaxation of a slab, 6 runs (115 to 124 atoms): 104 to 326 s each on 16 vCPUs (AMD EPYC, Intel Xeon).", "rev-vdW-DF2 single point on a slab, with a search for lower electronic states, 3 runs (115 to 124 atoms): 61 to 1,174 s each on 16 vCPUs (Intel Xeon).", "r²SCAN+rVV10 single point on a slab, with a search for lower electronic states, 2 runs (115 to 124 atoms): 171 to 430 s each on 16 vCPUs (AMD EPYC, Intel Xeon).", "optB88-vdW single point on a slab, with a search for lower electronic states, 2 runs (115 to 124 atoms): 70 to 266 s each on 16 vCPUs (AMD EPYC, Intel Xeon).", "RPBE single point on a slab, with a search for lower electronic states, 2 runs (115 to 124 atoms): 43 to 116 s each on 16 vCPUs (AMD EPYC, Intel Xeon).", "rev-vdW-DF2 force constants of an adsorbate by finite differences in the DFT code, 2 runs (124 atoms): 525 to 699 s each on 16 vCPUs (AMD EPYC)."]}